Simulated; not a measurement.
{"title": "On LaF₃(0001), SiCl(CH₃)₃ hands one Cl to one La atom, and leaves with one of the surface's halogen atoms", "sort": "barrier of a ligand exchange", "process": "A model of a step in thermal atomic layer etching. Materials and reagents are varied systematically, so this pair needn't be a known or workable etch.", "equation": "F* + SiCl(CH₃)₃ → Cl* + SiF(CH₃)₃", "notation": "A star marks what is bound to the surface. Each gas is the one written molecule, though some would condense or form dimers, as those of Al and Ga do strongly.", "surface": "LaF₃(0001). The reacting atom is one of the top La atoms, chosen for its low coordination. It starts with 9 F as neighbours, of which no F is terminal. Only paths that hand the ligand to that atom were searched.", "series": [{"series": "On fluorides and fluorinated surfaces, SiCl(CH₃)₃ hands one Cl to a metal atom, and leaves with one of the surface's halogen atoms", "what_changes": "the surface", "here": "LaF₃(0001)"}, {"series": "On LaF₃(0001), a reagent hands one Cl to one La atom, and leaves with one of the surface's halogen atoms", "what_changes": "the reagent", "here": "SiCl(CH₃)₃"}, {"series": "On LaF₃(0001), a compound of Si hands one Cl to one La atom, and leaves with one of the surface's halogen atoms", "what_changes": "the ligands that stay", "here": "SiCl(CH₃)₃"}, {"series": "On LaF₃(0001), Si(CH₃)₃L hands one L to one La atom, and leaves with one of the surface's halogen atoms", "what_changes": "the ligand L", "here": "Cl"}], "method": {"slab": "The slab was cut from the crystal, at r²SCAN+rVV10's lattice, as a stoichiometric and nonpolar one whose ending the learned potential PET-MAD chose. Both its sides were relaxed in r²SCAN+rVV10 before its lowest atoms were held. For this record DFT relaxed all but the 24 held atoms of the slab's 108 (La₂₇F₈₁), in a periodic cell of 12.39 by 12.39 Å at 60° (1.33 nm²) that is 27.5 Å high.", "dft": "Plane-wave PAW DFT, with a cutoff of 570 eV (around which the plane waves fade out), the Γ point alone, Gaussian smearing of 0.02 eV and a dipole correction. Each gas is one molecule in a box, at the same cutoff. Structures were converged on r²SCAN+rVV10's own forces, to 0.03 eV/Å unless a doubt says otherwise, by our optimiser, in which a learned potential only chooses the next point. Each energy is then a single point with a search for lower electronic states, magnetic ones included. The values in HSE06-D3(BJ), rev-vdW-DF2, RPBE and ωB97M-V are such single points on r²SCAN+rVV10's structures, and not those methods' own minima or saddles. RPBE has no dispersion term, so can put a state that dispersion binds, as it does a large adsorbed molecule, far too high.", "search": "Paths were searched with the potential PET-MAD (PET-MAD-S 1.6, learned from r²SCAN without spin), with D3(BJ) added. From 16 choices of reacting atoms it relaxed 207 poses with the bonds half made, tried to climb from 34 of them to saddles, and drove the bonds from 20 other starts, and found 20 paths, repeats included. The choices were of these sorts: Si goes to a bridging F of the same La atom; Si goes to a bridging F that isn't bonded to that La atom. 4 of the lowest paths were then tried in DFT. The record gives one that runs downhill from the gas if there is one, and otherwise the lowest, preferring those without side reactions. Each saddle has a negative curvature in DFT, and was followed down on both sides. A lower path, or another reaction altogether, may exist. Any barrier between the gas and the path's start wasn't searched for in DFT. Where a path's products lie above its saddle, it was ranked mostly by their energy in the potential. The potential also searched for deeper bound states, from about 30 starts in which the ligand had already passed. In r²SCAN+rVV10, none had a rise to the products over 0.1 eV above the path's largest.", "zero_point_terms": "They are harmonic, from the vibrations of 17 atoms at and around the reacting bonds, with all the others held.", "warnings": "The optimiser's points go through the program's interface for dynamics, which can warn of a trajectory's energy whenever the search jumps to an unrelated structure. A real change of electronic state at a given structure shows against its single point, and is then listed as a doubt."}, "known_errors": ["This sort missed our check against the temperatures at which chlorosilanes begin to exchange Cl for F on fluoride powders, which tests only an order. Over 14 cases, the path's highest point over the free reagent in r²SCAN+rVV10 put 16 of 22 like pairs (73%) in the measured order, where the mark was 75% and chance gives 50%. No other reagent or sort of surface was tested. Si(CH₃)₄, which doesn't react, lay above SiCl₄ on 5 of the 5 fluorides that have both values, where the mark was 5 of 6. No single step's measured barrier was found.", "A search with twice the effort and another seed led DFT to a highest saddle or a product over 0.1 eV lower in 8 of 28 repeated cases (by up to 1.19 eV), and to another sort of outcome in 3. On bare oxides alone, it found a lower one in 4 of 7. A finer k-mesh changed 14 cases' energies by 0.003 eV on average (0.4% of their mean size), and by at most 0.01.", "Molecules and crystals passed our check of the changes between like cases, against measured or tabulated enthalpies, which include the vibrations that these energies lack. r²SCAN+rVV10's mean errors, with their shares of the enthalpies' mean size, were 0.17 eV (5%) for 19 sublimations of halides, 0.10 eV (9%) for 13 gaseous dimers and adducts, 0.31 eV (33%) for 9 gas reactions that each exchange two to four F for Cl (half of it from InF₃ alone) and 0.33 eV (35%) for 4 reactions that form gaseous acetylacetonates. In the first two groups its values mostly lie above the enthalpies. On r²SCAN+rVV10's structures the four shares were 4, 8, 50 and 52% in HSE06-D3(BJ); 11, 10, 39 and 46% in rev-vdW-DF2; 43, 42, 41 and 53% in RPBE; 4, 5, 35 and 24% in ωB97M-V.", "Energies are electronic ones, extrapolated to no smearing, with no zero-point, thermal or entropy terms and no spin–orbit coupling. They hold for this slab and coverage, and the slab's size wasn't varied for this case."], "doubts": ["Some of these results are doubtful; see the notes after them."], "reacting_bonds": {"site_and_mechanism": "Si goes to a bridging F of the same La atom", "bonds_to_form": ["Cl110–La27", "Si109–F99"], "bonds_to_break": ["Si109–Cl110"], "bonds_free_to_break_or_stay": ["F99–La27"]}, "outcome": "One saddle was found on the path.", "values": [{"quantity": "barrier", "definition": "The energy of the saddle less that of the path's start.", "eV": {"r²SCAN+rVV10": 0.72, "HSE06-D3(BJ)": 0.74, "rev-vdW-DF2": 0.78, "RPBE": 1.18, "ωB97M-V": 0.71}, "agreement": "The slab's 4 methods with dispersion span 0.07 eV, or 10% of r²SCAN+rVV10's value.", "zero_point_term_to_add_eV": {"r²SCAN+rVV10": 0.02}}, {"quantity": "saddle's energy from the gas", "definition": "The energy of the saddle less that of the reactants apart. It's negative where the saddle lies below the gas's level.", "eV": {"r²SCAN+rVV10": 0.09, "HSE06-D3(BJ)": 0.04, "rev-vdW-DF2": 0.29, "RPBE": 1.51, "ωB97M-V": 0.06}, "agreement": "The slab's 4 methods with dispersion agree on the sign, and span 0.25 eV. RPBE, without dispersion, has the same sign as r²SCAN+rVV10.", "zero_point_term_to_add_eV": {"r²SCAN+rVV10": 0.06}}, {"quantity": "reverse barrier", "definition": "The energy of the saddle less that of the path's end.", "eV": {"r²SCAN+rVV10": 0.39, "HSE06-D3(BJ)": 0.44, "rev-vdW-DF2": 0.37, "RPBE": 0.49, "ωB97M-V": 0.37}, "agreement": "The slab's 4 methods with dispersion span 0.07 eV, or 18% of r²SCAN+rVV10's value.", "zero_point_term_to_add_eV": {"r²SCAN+rVV10": 0.0}}, {"quantity": "largest rise", "definition": "Each method's own largest rise from one state to a later one, between the reactants and the products, among the states that it calculated. In r²SCAN+rVV10 it's from the path's start to the saddle.", "eV": {"r²SCAN+rVV10": 0.72, "HSE06-D3(BJ)": 0.74, "rev-vdW-DF2": 0.78, "RPBE": 1.51, "ωB97M-V": 0.71}, "agreement": "The slab's 4 methods with dispersion span 0.07 eV, or 10% of r²SCAN+rVV10's value.", "zero_point_term_to_add_eV": {"r²SCAN+rVV10": 0.02}}, {"quantity": "adsorption energy", "definition": "The energy of the path's start less that of the reactants apart. It's negative where the gas binds, before it reacts. Only places near the reacting sites were searched.", "eV": {"r²SCAN+rVV10": -0.63, "HSE06-D3(BJ)": -0.71, "rev-vdW-DF2": -0.49, "RPBE": 0.33, "ωB97M-V": -0.65}, "agreement": "The slab's 4 methods with dispersion agree on the sign, and span 0.22 eV, or 35% of r²SCAN+rVV10's value. RPBE, without dispersion, has the opposite sign to r²SCAN+rVV10.", "zero_point_term_to_add_eV": {"r²SCAN+rVV10": 0.04}}, {"quantity": "reaction energy", "definition": "The energy of the products apart less that of the reactants apart. It's negative where the step releases energy. The surface after was relaxed from this path's end, and may not be in its lowest form.", "eV": {"r²SCAN+rVV10": -0.55, "HSE06-D3(BJ)": -0.6, "rev-vdW-DF2": -0.46, "RPBE": -0.29, "ωB97M-V": -0.6}, "agreement": "The slab's 4 methods with dispersion agree on the sign, and span 0.14 eV, or 25% of r²SCAN+rVV10's value. RPBE, without dispersion, has the same sign as r²SCAN+rVV10.", "zero_point_term_to_add_eV": {"r²SCAN+rVV10": 0.01}}, {"quantity": "reaction energy before anything leaves", "definition": "The energy of the path's end less that of the reactants apart.", "eV": {"r²SCAN+rVV10": -0.3, "HSE06-D3(BJ)": -0.4, "rev-vdW-DF2": -0.08, "RPBE": 1.02, "ωB97M-V": -0.31}, "agreement": "The slab's 4 methods with dispersion agree on the sign, and span 0.32 eV, or 107% of r²SCAN+rVV10's value. RPBE, without dispersion, has the opposite sign to r²SCAN+rVV10.", "zero_point_term_to_add_eV": {"r²SCAN+rVV10": 0.05}}, {"quantity": "desorption energy of what leaves", "definition": "The energy of the products apart less that of the path's end. It includes the surface's relaxation afterwards, and no barrier to it was searched for.", "eV": {"r²SCAN+rVV10": -0.25, "HSE06-D3(BJ)": -0.2, "rev-vdW-DF2": -0.38, "RPBE": -1.31, "ωB97M-V": -0.29}, "agreement": "The slab's 4 methods with dispersion agree on the sign, and span 0.18 eV, or 72% of r²SCAN+rVV10's value. RPBE, without dispersion, has the same sign as r²SCAN+rVV10.", "zero_point_term_to_add_eV": {"r²SCAN+rVV10": -0.04}}], "rate_constants": {"about": "log₁₀ of rates in s⁻¹ over one saddle at one site, by harmonic transition-state theory. Each takes its method's energies, and r²SCAN+rVV10's quantum vibrations of the atoms that the zero-point terms cover, with those under 50 cm⁻¹ raised to that. The spread is that of the methods with dispersion. It isn't the whole error, since tunnelling, other paths, anharmonic motion and the other atoms' entropy are left out. None is given where a barrier is too low for the theory, or from a molecule that the method binds by under 3kT. They haven't been checked against measurements, and aren't rates of growth or etching.", "tables": [{"of": "From the gas over the saddle. It's for a free site and an ideal gas at 1 Torr, and holds while adsorbed molecules mostly desorb again. None is given where they would mostly fill the site.", "rates": [{"celsius": 150, "log10_per_second": {"r²SCAN+rVV10": -2.6, "HSE06-D3(BJ)": -2.0, "rev-vdW-DF2": -5.0, "RPBE": -19.6, "ωB97M-V": -2.3}, "spread_in_decades": 3.0}, {"celsius": 250, "log10_per_second": {"r²SCAN+rVV10": -2.2, "HSE06-D3(BJ)": -1.8, "rev-vdW-DF2": -4.2, "RPBE": -15.9, "ωB97M-V": -1.9}, "spread_in_decades": 2.4}, {"celsius": 350, "log10_per_second": {"r²SCAN+rVV10": -1.9, "HSE06-D3(BJ)": -1.5, "rev-vdW-DF2": -3.6, "RPBE": -13.5, "ωB97M-V": -1.7}, "spread_in_decades": 2.1}]}, {"of": "From the path's start over the saddle. The molecule can desorb instead, so this doesn't rank gases by how readily they react.", "rates": [{"celsius": 150, "log10_per_second": {"r²SCAN+rVV10": 2.5, "HSE06-D3(BJ)": 2.2, "rev-vdW-DF2": 1.8, "RPBE": null, "ωB97M-V": 2.6}, "spread_in_decades": 0.8}, {"celsius": 250, "log10_per_second": {"r²SCAN+rVV10": 4.1, "HSE06-D3(BJ)": 3.9, "rev-vdW-DF2": 3.6, "RPBE": null, "ωB97M-V": 4.2}, "spread_in_decades": 0.6}, {"celsius": 350, "log10_per_second": {"r²SCAN+rVV10": 5.2, "HSE06-D3(BJ)": 5.0, "rev-vdW-DF2": 4.8, "RPBE": null, "ωB97M-V": 5.3}, "spread_in_decades": 0.5}]}]}, "states": {"about": "All of these are r²SCAN+rVV10's, unless a key names another method. An atom's number is its place in the cell, and a bonded neighbour is any atom within about 1.3 times the sum of the covalent radii, which at a saddle can be a mere contact. Energies count from the surface before the step, with any arriving gas far away. An imaginary wavenumber is from DFT's curvature along a direction that the optimiser's model gave, so its size is a lower limit. A slab's gap and edges are those of the whole thin slab at its k-points, surface states and underside included, so they aren't the material's own. Where a molecule has no bound empty level, its LUMO is a state of its box. The dipole is the whole cell's, and is positive where its positive end is on top.", "in_order": [{"state": "the surface before the step", "is": "a minimum", "lengths_Å": {"F99–La27": 2.43}, "bonded_neighbours_Å": {"La27": "9 F at 2.37 to 2.97", "F99": "La14 2.37, La27 2.43"}, "bader_charges_e": {"La27": 2.39, "F99": -0.79}, "gap_eV": {"r²SCAN+rVV10": 6.93, "HSE06-D3(BJ)": 9.03}, "band_edges_from_the_vacuum_eV": {"r²SCAN+rVV10": {"highest_filled": -8.97, "lowest_empty": -2.04}, "HSE06-D3(BJ)": {"highest_filled": -10.03, "lowest_empty": -1.0}}, "dipole_e_Å": 0.01}, {"state": "the arriving gas", "is": "a molecule of SiC₃H₉Cl", "lengths_Å": {"Si109–Cl110": 2.08}, "bonded_neighbours_Å": {"Si109": "C115 1.86, C111 1.86, C119 1.86, Cl110 2.08", "Cl110": "Si109 2.08"}, "bader_charges_e": {"Si109": 2.96, "Cl110": -0.81}, "homo_lumo_gap_eV": {"r²SCAN+rVV10": 7.08, "HSE06-D3(BJ)": 7.34}}, {"state": "the path's start", "is": "a minimum", "energy_eV": -0.63, "lengths_Å": {"Cl110–La27": 3.21, "Si109–F99": 3.19, "Si109–Cl110": 2.11, "F99–La27": 2.41}, "bonded_neighbours_Å": {"La27": "9 F at 2.40 to 2.86, Cl110 3.21", "F99": "La14 2.37, La27 2.41", "Si109": "C119 1.85, C111 1.86, C115 1.87, Cl110 2.11", "Cl110": "Si109 2.11, La27 3.21"}, "bader_charges_e": {"La27": 2.39, "F99": -0.8, "Si109": 2.94, "Cl110": -0.78, "sum over the atoms from the gas": 0.05}, "gap_eV": {"r²SCAN+rVV10": 5.81, "HSE06-D3(BJ)": 7.32}, "dipole_e_Å": 0.34}, {"state": "the saddle", "is": "a saddle", "energy_eV": 0.09, "lengths_Å": {"Cl110–La27": 2.89, "Si109–F99": 1.9, "Si109–Cl110": 2.38, "F99–La27": 2.63}, "angles_deg": {"Si109–Cl110–La27": 100, "F99–La27–Cl110": 58, "Cl110–Si109–F99": 77, "La27–F99–Si109": 125}, "imaginary_wavenumber_per_cm": 90, "bonded_neighbours_Å": {"La27": "9 F at 2.41 to 2.83, Cl110 2.89", "F99": "Si109 1.90, La14 2.55, La27 2.63", "Si109": "C115 1.87, C111 1.88, C119 1.90, F99 1.90, Cl110 2.38", "Cl110": "Si109 2.38, La27 2.89"}, "bader_charges_e": {"La27": 2.37, "F99": -0.87, "Si109": 2.96, "Cl110": -0.73}, "gap_eV": {"r²SCAN+rVV10": 4.68, "HSE06-D3(BJ)": 6.36}, "dipole_e_Å": -0.06}, {"state": "the path's end", "is": "a minimum", "energy_eV": -0.3, "lengths_Å": {"Cl110–La27": 2.71, "Si109–F99": 1.69, "Si109–Cl110": 3.36, "F99–La27": 2.86}, "bonded_neighbours_Å": {"La27": "9 F at 2.42 to 2.89, Cl110 2.71", "F99": "Si109 1.69, La14 2.58, La27 2.86", "Si109": "F99 1.69, C111 1.84, C115 1.85, C119 1.86", "Cl110": "La27 2.71"}, "bader_charges_e": {"La27": 2.34, "F99": -0.89, "Si109": 3.03, "Cl110": -0.73}, "gap_eV": {"r²SCAN+rVV10": 4.23, "HSE06-D3(BJ)": 5.91}, "dipole_e_Å": 0.01}, {"state": "the surface after the step", "is": "a minimum", "lengths_Å": {"Cl110–La27": 3.07}, "bonded_neighbours_Å": {"La27": "8 F at 2.36 to 2.85, Cl110 3.07", "Cl110": "La14 2.92, La27 3.07, La15 3.10"}, "bader_charges_e": {"La27": 2.37, "Cl110": -0.75}, "gap_eV": {"r²SCAN+rVV10": 5.93, "HSE06-D3(BJ)": 7.69}, "band_edges_from_the_vacuum_eV": {"r²SCAN+rVV10": {"highest_filled": -8.2, "lowest_empty": -2.27}, "HSE06-D3(BJ)": {"highest_filled": -8.85, "lowest_empty": -1.17}}, "dipole_e_Å": -0.13, "other_bonds_since_the_reactants": "La14–Cl110 and La15–Cl110 formed"}, {"state": "the leaving gas", "is": "a molecule of SiC₃H₉F", "lengths_Å": {"Si109–F99": 1.61}, "bonded_neighbours_Å": {"F99": "Si109 1.61", "Si109": "F99 1.61, C111 1.86, C115 1.86, C119 1.86"}, "bader_charges_e": {"F99": -0.88, "Si109": 3.06}, "homo_lumo_gap_eV": {"r²SCAN+rVV10": 7.31, "HSE06-D3(BJ)": 7.63}}]}, "structures": {"about": "Positions in Å of the reacting groups and the atoms that hold them, with the vacuum along +z. The minima and saddles are r²SCAN+rVV10's. The slab is periodic in its plane, so two bonded atoms may be printed a cell apart.", "the path's start": "La14 2.18 -1.17 14.43; La27 4.11 2.27 14.52; F99 2.60 0.80 15.68; Si109 2.46 1.91 18.67; Cl110 3.89 3.06 17.62; C111 2.37 2.73 20.34; H112 2.01 3.76 20.25; H113 1.68 2.19 20.99; H114 3.35 2.76 20.82; C115 0.82 2.03 17.81; H116 0.66 3.03 17.40; H117 0.76 1.28 17.02; H118 0.00 1.83 18.51; C119 3.12 0.18 18.79; H120 4.00 0.14 19.44; H121 2.37 -0.49 19.21; H122 3.41 -0.19 17.81", "the saddle": "La14 2.16 -1.21 14.45; La27 4.18 2.33 14.55; F99 2.51 0.84 15.93; Si109 2.21 0.96 17.80; Cl110 3.82 2.67 17.40; C111 2.89 0.96 19.56; H112 3.01 1.96 19.96; H113 2.21 0.39 20.20; H114 3.87 0.47 19.60; C115 0.65 1.98 17.68; H116 0.82 2.95 17.21; H117 -0.15 1.44 17.17; H118 0.27 2.20 18.68; C119 1.79 -0.89 17.67; H120 1.43 -1.26 18.63; H121 0.98 -1.09 16.96; H122 2.67 -1.49 17.41", "the path's end": "La14 2.16 -1.25 14.40; La27 4.21 2.37 14.65; F99 2.56 0.59 16.16; Si109 2.18 0.31 17.79; Cl110 4.01 3.07 17.25; C111 3.71 0.28 18.82; H112 3.91 1.23 19.31; H113 3.62 -0.52 19.56; H114 4.56 0.06 18.17; C115 0.88 1.58 18.13; H116 1.25 2.58 17.88; H117 -0.04 1.37 17.57; H118 0.61 1.59 19.19; C119 1.48 -1.41 17.71; H120 1.14 -1.69 18.71; H121 0.62 -1.55 17.06; H122 2.26 -2.14 17.45"}, "notes_on_the_results": {"doubts": ["What leaves is still bonded at the path's end (La14–F99), yet its leaving costs little or nothing. The surface's rearrangement afterwards probably hides that cost, so the desorption energy and the largest rise may be far too low."]}, "run_times": ["search for a molecule's low forms with the learned potential OrbMol-v2, 2 runs (14 atoms): 22 to 32 s each on 8 vCPUs (AMD EPYC).", "search for the step's paths with the learned potential PET-MAD and D3(BJ) (122 atoms): 3,331 s on 16 vCPUs (AMD EPYC).", "r²SCAN+rVV10 relaxation, with the learned potential PET-MAD choosing the steps, 11 runs (108 to 122 atoms): 36 to 383 s each on 16 vCPUs (AMD EPYC, Intel Xeon).", "r²SCAN+rVV10 single point, with a search for lower electronic states, 14 runs (108 to 122 atoms): 63 to 186 s each on 16 vCPUs (AMD EPYC, AMD EPYC 9755, Intel Xeon).", "r²SCAN+rVV10 relaxation of a molecule in the DFT code, with the learned potential PET-MAD choosing the steps, 3 runs (14 atoms): 24 to 48 s each on 8 vCPUs (AMD EPYC, Intel Xeon).", "r²SCAN+rVV10 single point of a molecule in the DFT code, with a search for lower electronic states, 5 runs (14 atoms): 28 to 170 s each on 8 vCPUs (AMD EPYC, Intel Xeon).", "r²SCAN+rVV10 search for saddles and their ends in the DFT code, with the learned potential PET-MAD choosing the steps (122 atoms): 1,474 s on 16 vCPUs (AMD EPYC).", "rev-vdW-DF2 single point of a molecule in the DFT code, with a search for lower electronic states, 4 runs (14 atoms): 30 to 47 s each on 8 vCPUs (AMD EPYC, Intel Xeon).", "RPBE single point of a molecule in the DFT code, with a search for lower electronic states, 4 runs (14 atoms): 9 to 67 s each on 8 vCPUs (AMD EPYC, Intel Xeon).", "HSE06-D3(BJ) single point of a molecule in the DFT code, with a search for lower electronic states, 4 runs (14 atoms): 38 to 162 s each on 8 vCPUs (AMD EPYC, Intel Xeon).", "ωB97M-V single point of a molecule in the DFT code, with a search for lower electronic states, 2 runs (14 atoms): 158 to 356 s each on 8 vCPUs (AMD EPYC, Intel Xeon).", "rev-vdW-DF2 single point, with a search for lower electronic states, 3 runs (108 atoms): 46 to 99 s each on 16 vCPUs (AMD EPYC).", "RPBE single point, with a search for lower electronic states, 3 runs (108 atoms): 44 to 88 s each on 16 vCPUs (AMD EPYC).", "HSE06-D3(BJ) single point, with a search for lower electronic states, 2 runs (108 atoms): 15 to 19 s each on one H200.", "ωB97M-V single point, with a search for lower electronic states, 3 runs (108 atoms): 28 to 39 s each on one H200.", "rev-vdW-DF2 single points on 4 structures in the DFT code, with a search for lower electronic states (122 atoms): 321 s on 16 vCPUs (Intel Xeon).", "RPBE single points on 4 structures in the DFT code, with a search for lower electronic states (122 atoms): 438 s on 16 vCPUs (Intel Xeon).", "HSE06-D3(BJ) single points on 4 structures in the DFT code, with a search for lower electronic states (122 atoms): 77 s on one H100.", "ωB97M-V single points on 4 structures in the DFT code, with a search for lower electronic states (122 atoms): 144 s on one H100.", "r²SCAN+rVV10 force constants by finite differences in the DFT code, 5 runs (108 to 122 atoms): 243 to 1,463 s each on 16 vCPUs (AMD EPYC, Intel Xeon).", "r²SCAN+rVV10 force constants by finite differences in the DFT code, 2 runs (14 atoms): 357 to 1,570 s each on 8 vCPUs (AMD EPYC, Intel Xeon).", "search for bound states with the learned potential PET-MAD and D3(BJ) (122 atoms): 407 s on 16 vCPUs (AMD EPYC).", "HSE06-D3(BJ) single point, with a search for lower electronic states (108 atoms): 15 s on one H100.", "search for low forms with the learned potential PET-MAD and D3(BJ) (108 atoms): 1,321 s on 16 vCPUs (AMD EPYC).", "r²SCAN+rVV10 relaxation of a molecule in the DFT code, with the learned potential OrbMol-v2 choosing the steps, 2 runs (14 atoms): 19 to 33 s each on 16 vCPUs (AMD EPYC).", "a run of the DFT code that needed more memory, 2 runs (14 atoms): 55 to 87 s each on 8 vCPUs (AMD EPYC).", "ωB97M-V single point of a molecule in the DFT code, with a search for lower electronic states, 2 runs (14 atoms): 18 to 19 s each on one H200."]}